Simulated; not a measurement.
{"formula": "SnO2", "space_group": "P4_2/mnm", "property": "point defect", "of": {"defect": "La on Sn's site"}, "method": {"name": "DD-RSH-CAM supercell at one k-point, with the atoms relaxed from where r²SCAN left them after a search in PBEsol (or, for a state with two separate holes, where PBEsol+U then moved them), and corrected for its size, with r²SCAN's changes of energy in a larger supercell of 144 atoms", "program": "VASP 6.6.1, with our DFT code for the band gap and the permittivities, and pydefect 0.10.1 for the correction", "known_error": "Four deep acceptors' levels were 0.4 to 1.2 eV deeper than measured; those tests had no larger supercell and no relaxation in the hybrid. No level for a second hole on a separate O was checked against measurement. This method failed a later check on impurities of many sorts, though it would have passed without the cases in Ge. It missed 6 of 24 measured levels, and we allowed at most a fifth. With each missed one put at a band edge, it was off by 19% of the gap on average, and a guess of mid-gap by 28%. That leaves out 82 more, which it hadn't settled or hadn't been run for. Of the 17 in hosts other than Ge it missed 3, and was off by 14%, against that guess's 25%."}, "notes": ["Charges from +1 to −1 were calculated, in a supercell of 72 atoms whose images lie 9.5 Å apart. There, at one mean-value k-point, away from Γ, VASP relaxed 13 defect structures with PBEsol, and then, with r²SCAN, the best at each charge that the defect held. A relaxation stops, often at its first step in the second functional, once it is predicted to gain under 4 meV more in the first or 8 meV in the second, and that gain is counted. One that runs out of steps may have up to 50 meV left. The size correction (after Kumagai and Oba) uses a static permittivity of 9.6 to 11.9 by axis.", "Where La has a partly filled d or f shell, its levels are less sure, since its starting structures and spins come from semilocal functionals, and a hybrid too can misplace such a shell.", "In our tests on nine oxides of Zn, Cd or main-group metals, DD-RSH-CAM's gap was always wider than the measured one, by 0.7 eV on average. So this gap may be too wide, and levels may lie nearer one edge or both than is given.", "The remaining notes are on the crystal's structure and ground state.", "The gap of an oxide of Zn, Cd, In or tetravalent Sn in r²SCAN is often half the real one."], "values": {"host_band_gap_eV": 4.15, "stable_charges": [1, 0, -1], "further_charges_may_be_stable": true, "transition_levels": [{"charges": "+1/0", "above_valence_band_eV": 1.57, "below_conduction_band_eV": 2.57}, {"charges": "0/-1", "above_valence_band_eV": 1.86, "below_conduction_band_eV": 2.29}], "capture_of_a_carrier": {"charge_before": 0, "captures": "electron", "zero_phonon_line_eV": 2.29, "relaxation_energy_eV": 1.4, "mean_phonon_energy_meV": 48, "huang_rhys_factor": 29.2, "classical_barrier_to_nonradiative_capture_eV": 0.14, "emission_peak_if_radiative_eV": 0.89, "emission_width_at_300_K_eV": 0.71}}, "structure": {"cell": {"a": 4.76, "c": 3.201}, "sites": [["Sn", "2a", 0, 0, 0], ["O", "4f", 0.3059, 0.3059, 0]], "relaxed_in": "r²SCAN", "starting_structure": "a measured one from the Crystallography Open Database"}, "ground_state": {"method": "r²SCAN", "program": "our DFT code", "energy_above_hull_meV_per_atom": 0, "magnetic_order": "none"}, "notes_on_the_results": {"notes": ["VASP then relaxed the perfect cell and three of the defect's structures in DD-RSH-CAM, on the same lattice. The perfect cell's atoms moved by up to 0.01 Å, which gained 0.01 eV, and the defect's structures were given the same moves beforehand. The valence-band top is the perfect cell's highest level, moved by r²SCAN's step from its k-point to the true top. The gap of 4.15 eV is DD-RSH-CAM's by our DFT code on r²SCAN's structure, plus the 0.01 eV by which relaxing widened it at the cell's k-point. These values leave out spin–orbit coupling, which hardly changes the ground state's gap. DD-RSH-CAM's share of exact exchange falls from 100% at short range to 24% at long range, which is the inverse of the crystal's electronic permittivity, and is half way between at 0.3 Å.", "With r²SCAN, VASP also relaxed the states that are stable or nearly so in a larger supercell, of 144 atoms whose images lie 13.5 Å apart, and corrected them likewise. That changed their energies by −0.18 eV at +1, −0.08 eV at 0 and −0.04 eV at −1. DD-RSH-CAM wasn't run in that cell, and its energies at those charges are given the same changes.", "At a charge of +1, DD-RSH-CAM was also run on a state with two holes on separate O atoms and parallel spins, which PBEsol and r²SCAN seldom keep. For its structure, VASP relaxed the state at a charge of 0 in PBEsol with a Hubbard U of 7 eV on O's 2p shell. It then started a second hole on the nearby O at which an electron's energy is highest. The atoms' moves as that hole settled were added to the structure that the hybrid has at 0, and the hybrid relaxed them from there. No energy here includes the U. That state takes the same change from the larger supercell as the state at a charge of 0, and not the change at +1, which is another structure's. With its holes 3.5 Å apart, and both 2.2 Å from the defect, it lies 0.60 eV below the search's own state at a charge of +1, and so is the one that counts. The search's state has no spin, and holds both holes in an O–O bond of 1.45 Å, a peroxide. The search may have missed a peroxide on another pair of O atoms that is lower than either state. That would put the second hole's level further above the valence-band top, and could leave the charge between the two levels unstable. The separate holes were calculated on no other pair of O atoms, nor with opposed spins, so a state with two holes may lie lower than any here. Nor was a third hole started on a further O, which might add a level.", "As the Fermi level rises through the gap, the defect's charge goes from +1 to 0, then −1. (+1/0) lies 1.57 eV above the valence-band top and 2.57 eV below the conduction-band bottom. (0/−1) lies 1.86 eV above the valence-band top and 2.29 eV below the conduction-band bottom.", "Counting from the valence-band top, the study from r²SCAN's energies, in HSE06's gap of 2.8 eV, has (0/−1) at 0.95 eV. That puts (0/−1) 1.89 eV below HSE06's conduction-band bottom. That study's energy at a charge of 0 isn't plain r²SCAN's, whose self-interaction tends to spread a carrier. The trapped hole's energy is taken from its orbital, as calculated in the same structure without that carrier.", "At a charge of −1, it has 6 O at 2.28 to 2.36 Å, where Sn had 6 O at 2.06 Å. At a charge of 0, with one unpaired electron and 86% of the atoms' spin on one O, it has 6 O at 2.21 to 2.56 Å, where Sn had 6 O at 2.06 Å, and lies 0.3 Å off the site. At a charge of +1, with two unpaired electrons and 86% of the atoms' spin on two O, it has 6 O at 2.19 to 2.56 Å, where Sn had 6 O at 2.06 Å, and lies 0.5 Å off the site.", "The defect's own relaxation in DD-RSH-CAM gained 0.01 eV at +1, 0.36 eV at 0 and 0.07 eV at −1. With self-interaction taken out, the study in r²SCAN traps a hole 0.95 eV from the valence-band top, at a charge of 0. Methods can differ by half an eV or more on such a carrier, even on one structure.", "At a charge of 0 the defect can capture an electron from the conduction-band bottom, which frees 2.29 eV. The atoms then move, and give 1.40 eV to phonons, so the emission peaks at 0.89 eV. Of that relaxation, 0.31 eV is the correction for the cell's size, mostly for the ions' polarisation beyond it. The motion and its forces are only those within the cell. By the forces that set off that motion, the phonons' mean energy is 48 meV, and so the Huang–Rhys factor is 29. That makes the band 0.61 eV wide at half its height in the cold, and 0.71 eV at 300 K. The two states' parabolas cross 0.14 eV up, which is the classical barrier to capture without light. Any error in DD-RSH-CAM's gap passes into these energies. Stiff modes rule the phonons' mean energy, so the Huang–Rhys factor is a lower bound. This hybrid's light wasn't checked against measurement.", "Except in the state with two separate holes, each charge's spin was chosen at a k-point that splits degenerate levels, and in PBEsol unless another came close there, so a higher one may be the true one. Only the nearest neighbours are listed, so longer bonds may be left out.", "The functionals r²SCAN, HSE06 and DD-RSH-CAM agree that this defect can turn negative (an acceptor level), but not on whether it can also turn positive (a donor level): in r²SCAN it is stable at a charge of 0 and −1; in HSE06 and DD-RSH-CAM at +1, 0 and −1. A level counts here however deep it is, and needn't dope the crystal. Further charges may be stable in each. Of the levels that can be compared, (+1/0) differs most: HSE06 and DD-RSH-CAM put it 11% and 38% of the way up their gaps, and differ by 27% of the gap. These results aren't independent: each hybrid starts from r²SCAN's structures and spins (except for a state with two separate holes) and tries no other charge, and r²SCAN takes HSE06's band edges. Only DD-RSH-CAM was run on such a state, so a difference on the second hole may not be the functionals' own."]}, "run_times": {"this_property": ["Our DFT code, r²SCAN DFPT permittivity and Born charges with their ground state (6 atoms, 192 k-points, further k-points of its own for the field's response): 23 s on 4 vCPUs (Intel Xeon 6975P-C).", "Our DFT code, RPA@r²SCAN dielectric matrix at one q-point with its ground state (6 atoms, 8 k-points, 651 empty bands, 150 eV screening cutoff): 4 s on 4 vCPUs (AMD EPYC).", "Our DFT code, DD-RSH-CAM single point (6 atoms, 175 k-points): 8 s on 16 vCPUs (AMD EPYC).", "Our DFT code, r²SCAN single point (6 atoms, 175 k-points): 2 s on 4 vCPUs (AMD EPYC).", "Our DFT code, HSE06 single point (6 atoms, 175 k-points): 9 s on 16 vCPUs (AMD EPYC).", "Our DFT code, r²SCAN single point with band energies (6 atoms, 250 k-points, bands at 4 k-points): 5 s on 4 vCPUs (AMD EPYC).", "Our DFT code, r²SCAN DFPT Γ-point phonons, permittivity and Born charges with their ground state (6 atoms, 192 k-points, further k-points of its own for the field's response): 4 s on one H100 GPU.", "pydefect, finite-size charge corrections, 30 runs: 2 to 6 s each on 4 vCPUs, summing to 84 s.", "Its runs, timed or not, include those on the perfect crystal, and the semilocal search for the defect's structures."]}}